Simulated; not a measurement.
{"formula": "(ClO2)GeF5", "space_group": "C222_1", "property": "relaxed structure and formation energy", "method": {"name": "r²SCAN+rVV10", "program": "dft", "known_error": "On crystals of molecules or chains in our tests, it missed measured formation enthalpies by 0.07 eV per atom and volumes by 3% on average; but in 131 F-rich crystals, r²SCAN+rVV10, mostly without a U, made every volume smaller than the measured one, by 6% on average. Its competing phases and elements may have used any of our builds. Put on one zero, their energies agreed within 0.13 meV per atom in nine of ten, but about one magnetic run in fifty ended in another state."}, "notes": ["A learned potential took the relaxation's first steps, and DFT finished it. No distortion of lower symmetry was looked for, except any that an order of spins or orbitals brings, so the crystal may be unstable against one.", "The hull is built from a list of measured and predicted phases of these elements, in the same method. Most of those were relaxed by a learned potential and then loosely by DFT, which in a few left the potential's cell as it was.", "A label such as Cl1 counts that element's sites, in the structure's order.", "Our list of phases has no other structure of this formula, so none was compared.", "The gap of a halide in r²SCAN+rVV10 is typically 25 to 35% too narrow, by our tests."], "structure": {"cell": {"a": 7.408, "b": 14.515, "c": 8.811}, "sites": [["Ge", "8c", 0.1153, 0.1155, 0.433], ["Cl", "4b", 0, 0.3879, 0.25], ["Cl", "4b", 0, 0.725, 0.25], ["O", "8c", 0.0693, 0.3244, 0.6249], ["O", "8c", 0.0928, 0.4369, 0.3643], ["F", "4a", 0.9755, 0, 0], ["F", "4b", 0, 0.0805, 0.25], ["F", "8c", 0.087, 0.1622, 0.0026], ["F", "8c", 0.1844, 0.2213, 0.3472], ["F", "8c", 0.1952, 0.4429, 0.8667], ["F", "8c", 0.2211, 0.1394, 0.6131]], "relaxed_in": "r²SCAN+rVV10", "before_relaxation": {"source": "a calculated one from the Materials Project", "space_group": "C222_1", "cell": {"a": 7.591, "b": 15.281, "c": 9.042}, "sites": [["Ge", "8c", 0.1176, 0.1137, 0.4328], ["Cl", "4b", 0, 0.3872, 0.25], ["Cl", "4b", 0, 0.7257, 0.25], ["O", "8c", 0.0676, 0.3213, 0.6266], ["O", "8c", 0.0914, 0.4341, 0.3623], ["F", "4a", 0.9676, 0, 0], ["F", "4b", 0, 0.0804, 0.25], ["F", "8c", 0.0832, 0.1566, 0.001], ["F", "8c", 0.184, 0.2172, 0.3499], ["F", "8c", 0.194, 0.4408, 0.865], ["F", "8c", 0.2238, 0.1376, 0.6116]]}}, "values": {"formation_energy_eV_per_atom": -1.607, "energy_above_hull_meV_per_atom": 0, "cohesive_energy_eV_per_atom": 3.33, "band_gap_eV": 2.45, "gap_is_direct": false, "least_direct_gap_eV": 2.48, "density_g_per_cm3": 3.3, "volume_Å3_per_atom": 13.16, "magnetic_order": "none", "dimensions_of_bonding": 1, "is_polar": false, "nearest_neighbours_Å": {"Cl–O": 1.41, "Ge–F": 1.74}, "neighbours": {"Ge": "6 F at 1.74 to 1.90 Å [GeF₆ octahedron, angles 82 to 95°]", "Cl1 and Cl2": "2 O at 1.41 Å (119 to 120° apart)", "O1 and O2": "1 Cl at 1.41 Å", "F1 and F2": "2 Ge at 1.89 to 1.90 Å (139 to 149° apart)", "F3, F4, F5 and F6": "1 Ge at 1.74 to 1.80 Å"}, "shortest_distances_of_other_pairs_Å": {"Ge–Ge": 3.55}, "lowest_mixture_of_other_formulas": [{"formula": "GeF4", "space_group": "Cmce", "share_of_atoms": 0.463, "formation_energy_eV_per_atom": -2.577, "structure_is_from": "our own calculations"}, {"formula": "GeCl2F10", "space_group": "P2_1/c", "share_of_atoms": 0.241, "formation_energy_eV_per_atom": -1.478, "structure_is_by_analogy": true}, {"formula": "O2", "space_group": "C2/m", "share_of_atoms": 0.222, "formation_energy_eV_per_atom": -0.068, "structure_is_from": "the Materials Project"}, {"formula": "Cl2", "space_group": "Cmce", "share_of_atoms": 0.074, "formation_energy_eV_per_atom": -0.207, "structure_is_from": "the Materials Project"}], "energy_above_that_mixture_meV_per_atom": -27}, "notes_on_the_results": {"notes": ["Through its 6 F, Ge shares corners with 2 Ge (Ge–F–Ge 139 to 149°). That count leaves out Cl and O.", "The strongest bonds, judged by their lengths, form chains and separate ClO₂ groups, and the shortest contact between those is Cl–F at 2.43 Å.", "The formation energy is relative to diamond Ge, Cl₂ molecules, O₂ molecules and F₂ molecules.", "The GeF₄ in the mixture lies 25 meV per atom below a measured form, which is in space group I-43m (COD 1530188).", "The relaxed crystal is itself among the listed phases, one from the Materials Project, and the Materials Project or the COD lists a sample in its space group.", "No moments survive from a start with parallel spins.", "The band gap is indirect, from the zone-boundary point k = (0.5, 0.5, 0) to Γ. The least direct gap lies at Γ. Here k is in the reciprocal axes of the conventional cell."]}, "run_times": {"relaxation_and_ground_state": ["The learned potential PET-MAD, first guess at the structure, which DFT may not use (36 atoms): 25 s on 4 vCPUs (AMD EPYC).", "r²SCAN+rVV10 single point (36 atoms, 3×3×3 k-mesh, spin-polarised): 16 s on 16 vCPUs (AMD EPYC).", "r²SCAN+rVV10 relaxation, 2 runs (36 atoms): 26 s (90 k-points, 2 steps) and 27 s (3×3×3 k-mesh, 10 steps) on 16 vCPUs (AMD EPYC).", "r²SCAN+rVV10 single point with band energies, 2 runs (36 atoms, 3×3×3 k-mesh): 21 s (bands at 19 k-points) and 22 s (bands at 45 k-points) on 16 vCPUs (AMD EPYC).", "Together these used 32 vCPU-minutes."]}}